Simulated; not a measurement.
{"material": "amorphous SiO₂/largely crystalline HfO₂ with an oxide layer of 75% Tb and 25% Mg", "family": "dipole layers between amorphous silica and largely crystalline hafnia", "design": {"dopant": "Tb", "codopant": "Mg", "share": 25}, "added_cations_1e14_per_cm2": {"Mg": 1.81, "Tb": 5.44}, "method": "Learned potentials made this structure. NEP89 quenched the two films, and PET-MAD relaxed them, and then, with every mass set to 25 u, melted the middle of the stack at 5000 K, held it at 3200 K for 4.5 ps, cooled it to 1400 K in 9 ps and then to 100 K, and relaxed it. r²SCAN in our DFT code at 500 eV (PAW, Γ point, dipole correction) then relaxed it for up to 12 steps, towards 0.12 eV/Å. Atoms tagged 0 stayed where the potentials put them, and those tagged 2 moved as one body. The undoped stacks' and crystalline oxides' values were calculated beforehand in our DFT code, with the same PAW files. A threshold shift is the vacuum step of a blank, which is the same stack with a layer of HfO₂, less this stack's. The learned potential is poor for open 4f shells, so it melted Y in place of Tb, and only the DFT relaxation tells the two apart. There Tb is trivalent, with its 4f electrons held in the core, so their levels are left out of the gap.", "check_against_measurements": "This method missed its check: for six elements, differences between mean shifts were 0.32 V off, where 0.25 was allowed and predicting no change gives 0.44. That supports a large change's direction, and not its size. The other quantities are unchecked. No measured shift was compared for Tb.", "limits": "There is no silicon channel, gate metal or fixed charge, and the layer was put at the interface by hand. The potentials have no explicit long-range electrostatics. PET-MAD's energies favour large dipoles more than r²SCAN's do, so it probably exaggerates differences between layers. The slab's free faces can set its gap. The melt's height is fixed by an assumed volume for each oxide, which the added thickness mostly repeats.", "note": "This is one small glass. Its step scatters from glass to glass by 0.6 to 1.2 V, depending on the layer, so only the mean of many is a prediction. A state's shares are as our DFT code divides it among the atoms, and another division would give other shares.", "caution": "Some of these results are doubtful; see the notes after them.", "zero_of_the_shifts": "The blank only adds HfO₂ to HfO₂, which should shift nothing, yet its vacuum step lies 0.26 ± 0.05 V from that of the stack with no layer, for an unknown cause. So the zero of these shifts is unsure by about that much, and those from the blank were mostly more negative than the measured ones.", "threshold_shift_of_all_cells_V": {"mean": -0.389, "standard_error": 0.071, "cells": 128, "mean_from_the_stack_with_no_layer": -0.124}, "r2SCAN": {"vacuum_step_hafnia_less_silica_eV": -2.63, "slab_gap_eV": 3.366, "highest_filled_state_shares": {"O": 0.95, "Si": 0.04, "Hf": 0.0, "Tb": 0.01, "Mg": 0.0}, "lowest_empty_state_shares": {"O": 0.4, "Si": 0.0, "Hf": 0.6, "Tb": 0.0, "Mg": 0.0}, "threshold_shift_V": 1.485, "largest_force_left_eV_per_angstrom": 0.075, "dopants": {"Mg": {"effective_coordination_number": 5.14, "oxygen_bond_angstrom": 2.049, "share_of_its_oxygens_on_Si": 0.55, "share_of_its_oxygens_on_Hf": 0.55}, "Tb": {"effective_coordination_number": 5.12, "oxygen_bond_angstrom": 2.258, "share_of_its_oxygens_on_Si": 0.85, "share_of_its_oxygens_on_Hf": 0.35}}, "Si_O_Si_bridges": 36, "oxygens_on_one_Si": 24, "O_O_bonds": 0}, "structure_from_the_learned_potentials": {"cell_angstrom": [10.5, 10.5, 29.0], "elements": "O O O O O O O O O Si O O Si Si O Si Si Si O O O O O O O Si O O O O O Si O O O O O O O O O O Si Si Si O Si O O O Si O O O Si Si O O Si Si Si O Si O Si Si O O Si O Si Si O Hf O O Hf Hf Hf O O Hf Hf O O O O Hf O O O O Hf Hf Hf Hf Hf O O O O Hf Hf O O O Hf O Hf O O O Hf Hf O O Hf O O Hf O Hf O O O Hf Hf O O O O O O Hf O O O O O O O O O O Tb O O O Tb Mg O Tb O Tb O O O Mg O O Tb Tb O", "tags": "0110111011010100010100100010011100100001110011011111110100010000010011112111221212211112112211111122211222221222112122222212122111112212221211111111111111111111111", "positions_angstrom": [[2.528, 2.356, 7.808], [2.79, 8.036, 11.018], [10.169, 0.373, 10.688], [9.384, 2.866, 5.535], [3.118, 9.62, 16.167], [1.583, 0.995, 14.941], [6.904, 3.397, 13.388], [5.701, 1.542, 8.193], [4.677, 2.021, 10.758], [1.601, 7.416, 9.998], [9.777, 0.232, 5.805], [1.198, 5.996, 10.692], [1.121, 2.605, 8.582], [1.141, 0.999, 10.964], [4.651, 5.591, 5.265], [5.046, 5.304, 8.42], [5.757, 1.38, 6.58], [9.675, 9.49, 9.868], [10.267, 6.33, 7.621], [6.912, 6.008, 14.052], [6.161, 8.542, 7.923], [0.676, 4.146, 8.425], [4.187, 9.942, 12.023], [8.3, 8.687, 6.253], [2.06, 7.514, 8.406], [2.782, 2.344, 6.189], [2.253, 0.02, 10.318], [6.246, 7.569, 5.48], [6.214, 5.723, 7.388], [1.627, 1.473, 12.408], [0.385, 8.433, 10.115], [10.248, 5.409, 11.292], [2.756, 3.814, 5.501], [6.211, 10.37, 6.106], [7.242, 2.303, 10.217], [10.495, 1.789, 7.741], [9.468, 9.701, 8.259], [2.093, 6.323, 6.096], [4.251, 1.66, 5.967], [4.363, 9.339, 9.361], [1.194, 2.37, 10.133], [6.037, 7.968, 10.814], [6.706, 8.83, 6.426], [8.045, 3.649, 6.122], [3.447, 9.525, 10.622], [6.477, 4.405, 16.023], [3.29, 5.213, 6.084], [5.514, 8.158, 16.772], [10.197, 3.958, 12.043], [4.697, 6.668, 9.186], [7.233, 4.479, 14.52], [5.494, 4.039, 9.297], [8.426, 8.936, 10.616], [9.631, 6.525, 12.29], [1.117, 7.121, 7.135], [9.49, 5.066, 16.25], [1.428, 1.684, 5.541], [7.371, 4.934, 5.293], [9.78, 4.975, 8.387], [1.816, 9.931, 15.201], [6.162, 5.963, 5.782], [6.855, 2.518, 6.145], [9.676, 9.382, 6.689], [8.59, 4.231, 7.562], [10.389, 1.69, 6.109], [5.461, 8.108, 9.328], [3.717, 4.89, 7.614], [0.492, 8.458, 6.443], [5.364, 9.934, 13.198], [9.302, 5.249, 9.928], [5.757, 2.429, 9.604], [2.762, 5.022, 14.529], [3.485, 9.117, 23.735], [3.487, 4.624, 18.071], [9.32, 1.55, 13.575], [7.002, 7.938, 19.734], [1.736, 2.716, 23.304], [1.737, 7.965, 23.302], [0.353, 4.308, 18.59], [6.988, 6.676, 23.671], [4.887, 3.208, 18.556], [3.485, 5.301, 22.204], [5.236, 7.964, 23.303], [1.536, 0.517, 17.956], [8.927, 8.684, 13.795], [1.929, 8.854, 13.926], [6.965, 5.325, 19.9], [10.49, 0.051, 22.204], [2.915, 3.56, 13.827], [7.077, 10.499, 15.67], [10.484, 3.867, 23.728], [5.235, 9.431, 21.915], [1.533, 1.486, 19.604], [5.35, 1.375, 19.466], [5.333, 6.995, 19.614], [8.319, 10.463, 14.219], [6.696, 4.249, 18.112], [1.464, 8.622, 18.739], [10.487, 6.677, 23.671], [3.488, 1.427, 23.677], [1.737, 4.18, 21.913], [5.214, 9.929, 16.117], [10.462, 9.603, 17.8], [8.739, 9.435, 21.911], [1.739, 1.454, 21.723], [8.74, 6.706, 21.716], [8.736, 2.714, 23.297], [10.487, 9.118, 23.728], [8.695, 1.24, 19.526], [6.984, 3.865, 23.724], [5.233, 1.452, 21.717], [6.988, 1.425, 23.668], [8.581, 6.766, 19.567], [2.011, 7.054, 19.667], [5.236, 6.703, 21.719], [8.802, 4.26, 15.004], [5.235, 2.715, 23.298], [8.736, 4.184, 21.909], [8.742, 1.455, 21.715], [10.486, 5.3, 22.202], [1.739, 6.702, 21.719], [6.987, 0.049, 22.202], [10.217, 2.7, 19.547], [3.486, 3.868, 23.73], [1.787, 5.791, 18.138], [6.986, 5.3, 22.202], [3.486, 0.05, 22.208], [10.473, 5.733, 20.039], [3.766, 8.152, 19.473], [9.418, 8.05, 18.47], [3.58, 5.564, 20.024], [3.44, 0.621, 20.015], [1.739, 9.429, 21.911], [8.738, 7.967, 23.299], [6.948, 0.299, 20.112], [3.486, 6.676, 23.674], [10.487, 1.426, 23.674], [5.234, 4.182, 21.908], [10.46, 0.168, 20.098], [6.987, 9.116, 23.728], [7.243, 2.532, 18.906], [4.938, 0.278, 17.893], [8.723, 5.05, 17.828], [1.195, 5.344, 14.371], [3.791, 1.965, 12.678], [2.117, 3.281, 18.79], [9.709, 6.585, 15.961], [4.799, 0.599, 14.169], [0.667, 2.777, 14.069], [3.12, 9.737, 18.303], [9.038, 0.471, 17.8], [5.287, 6.484, 15.511], [6.899, 10.201, 12.767], [8.342, 2.685, 11.921], [5.182, 8.516, 13.959], [5.237, 5.771, 17.938], [3.676, 6.219, 13.919], [3.41, 7.918, 13.06], [3.432, 4.915, 16.057], [0.401, 9.299, 15.857], [0.139, 7.401, 14.245], [7.685, 7.739, 12.174], [0.191, 4.02, 16.621]]}, "structure_after_r2SCAN": {"cell_angstrom": [10.5, 10.5, 29.0], "elements": "O O O O O O O O O Si O O Si Si O Si Si Si O O O O O O O Si O O O O O Si O O O O O O O O O O Si Si Si O Si O O O Si O O O Si Si O O Si Si Si O Si O Si Si O O Si O Si Si O Hf O O Hf Hf Hf O O Hf Hf O O O O Hf O O O O Hf Hf Hf Hf Hf O O O O Hf Hf O O O Hf O Hf O O O Hf Hf O O Hf O O Hf O Hf O O O Hf Hf O O O O O O Hf O O O O O O O O O O Tb O O O Tb Mg O Tb O Tb O O O Mg O O Tb Tb O", "tags": "0110111011010100010100100010011100100001110011011111110100010000010011112111221212211112112211111122211222221222112122222212122111112212221211111111111111111111111", "positions_angstrom": [[2.528, 2.356, 7.808], [2.778, 8.106, 10.944], [10.11, 0.331, 10.702], [9.384, 2.866, 5.535], [3.152, 9.675, 15.99], [1.737, 1.155, 14.83], [6.864, 3.496, 13.166], [5.701, 1.542, 8.193], [4.686, 2.016, 10.703], [1.592, 7.441, 9.975], [9.777, 0.232, 5.805], [1.214, 6.024, 10.683], [1.121, 2.605, 8.582], [1.074, 0.985, 10.934], [4.651, 5.591, 5.265], [5.046, 5.304, 8.42], [5.757, 1.38, 6.58], [9.635, 9.463, 9.85], [10.267, 6.33, 7.621], [6.861, 6.112, 13.819], [6.161, 8.542, 7.923], [0.676, 4.146, 8.425], [4.157, 10.016, 11.904], [8.3, 8.687, 6.253], [2.06, 7.514, 8.406], [2.782, 2.344, 6.189], [2.196, 0.066, 10.218], [6.246, 7.569, 5.48], [6.214, 5.723, 7.388], [1.571, 1.462, 12.363], [0.355, 8.423, 10.117], [10.267, 5.458, 11.272], [2.756, 3.814, 5.501], [6.211, 10.37, 6.106], [7.272, 2.302, 10.118], [10.495, 1.789, 7.741], [9.468, 9.701, 8.259], [2.093, 6.323, 6.096], [4.251, 1.66, 5.967], [4.285, 9.362, 9.221], [1.096, 2.372, 10.133], [5.889, 8.115, 10.83], [6.706, 8.83, 6.426], [8.045, 3.649, 6.122], [3.412, 9.594, 10.501], [6.43, 4.517, 15.774], [3.29, 5.213, 6.084], [5.56, 8.275, 16.672], [10.271, 4.027, 12.036], [4.709, 6.668, 9.2], [7.182, 4.588, 14.279], [5.504, 4.051, 9.299], [8.359, 8.882, 10.522], [9.596, 6.581, 12.217], [1.117, 7.121, 7.135], [9.45, 5.227, 15.964], [1.428, 1.684, 5.541], [7.371, 4.934, 5.293], [9.78, 4.975, 8.387], [1.887, 10.072, 15.01], [6.162, 5.963, 5.782], [6.855, 2.518, 6.145], [9.676, 9.382, 6.689], [8.59, 4.231, 7.562], [10.389, 1.69, 6.109], [5.405, 8.146, 9.299], [3.717, 4.89, 7.614], [0.492, 8.458, 6.443], [5.385, 10.049, 13.019], [9.298, 5.228, 9.933], [5.771, 2.438, 9.57], [2.748, 5.185, 14.286], [3.422, 9.323, 23.425], [3.434, 4.785, 17.81], [9.328, 1.662, 13.488], [6.965, 8.122, 19.478], [1.673, 2.922, 22.995], [1.674, 8.171, 22.993], [0.294, 4.493, 18.3], [6.925, 6.882, 23.362], [4.834, 3.383, 18.298], [3.422, 5.507, 21.894], [5.174, 8.17, 22.994], [1.51, 0.706, 17.661], [8.891, 8.798, 13.651], [1.996, 9.024, 13.725], [6.903, 5.516, 19.606], [10.427, 0.257, 21.894], [2.866, 3.715, 13.617], [7.089, 10.622, 15.516], [10.421, 4.073, 23.418], [5.172, 9.637, 21.605], [1.481, 1.672, 19.296], [5.309, 1.568, 19.187], [5.293, 7.207, 19.265], [8.3, 10.578, 14.049], [6.64, 4.412, 17.841], [1.414, 8.842, 18.53], [10.424, 6.883, 23.361], [3.425, 1.633, 23.367], [1.674, 4.386, 21.603], [5.248, 10.024, 15.935], [10.429, 9.793, 17.543], [8.676, 9.641, 21.601], [1.676, 1.66, 21.413], [8.677, 6.912, 21.407], [8.673, 2.92, 22.988], [10.424, 9.324, 23.419], [8.642, 1.427, 19.207], [6.921, 4.071, 23.414], [5.17, 1.658, 21.407], [6.925, 1.631, 23.358], [8.526, 6.951, 19.264], [1.949, 7.234, 19.363], [5.173, 6.909, 21.41], [8.756, 4.413, 14.74], [5.172, 2.921, 22.988], [8.673, 4.39, 21.6], [8.679, 1.661, 21.405], [10.423, 5.506, 21.893], [1.676, 6.908, 21.41], [6.924, 0.255, 21.892], [10.159, 2.887, 19.25], [3.424, 4.074, 23.421], [1.733, 5.972, 17.838], [6.923, 5.506, 21.893], [3.424, 0.256, 21.899], [10.418, 5.92, 19.746], [3.708, 8.332, 19.191], [9.378, 8.233, 18.192], [3.53, 5.76, 19.724], [3.38, 0.803, 19.733], [1.676, 9.635, 21.601], [8.675, 8.173, 22.99], [6.905, 0.482, 19.815], [3.423, 6.881, 23.365], [10.424, 1.632, 23.365], [5.171, 4.388, 21.599], [10.401, 0.351, 19.788], [6.924, 9.322, 23.418], [7.18, 2.699, 18.621], [4.906, 0.464, 17.644], [8.674, 5.202, 17.537], [1.194, 5.543, 14.189], [3.722, 2.021, 12.588], [2.05, 3.464, 18.507], [9.675, 6.752, 15.73], [4.81, 0.678, 14.033], [0.649, 2.904, 13.992], [3.087, 9.93, 18.052], [9.034, 0.692, 17.479], [5.267, 6.623, 15.315], [6.902, 10.369, 12.597], [8.396, 2.774, 11.776], [5.256, 8.639, 13.827], [5.187, 5.914, 17.644], [3.697, 6.352, 13.685], [3.476, 8.063, 12.87], [3.414, 5.066, 15.812], [0.445, 9.462, 15.633], [0.178, 7.585, 14.032], [7.604, 7.755, 12.135], [0.135, 4.148, 16.335]]}, "notes_on_the_results": {"known_limit": "Where our DFT code holds a lanthanide's 4f shell in the core, it uses pslibrary's PAW files with an added f projector. That projector was set by agreement with VASP, so a repeat in VASP isn't wholly independent. "}, "run_times": ["melt and quench of 2 cells with the learned potential PET-MAD, 64 runs (163 atoms): 2,876 to 5,284 s each on 4 vCPUs (AMD EPYC, Intel Xeon).", "r²SCAN relaxation in our DFT code, 128 runs (163 atoms): 132 to 1,214 s each on 16 vCPUs (AMD EPYC, Intel Xeon).", "HSE06 single point in our DFT code, 4 runs (163 atoms): 536 to 1,090 s each on 16 vCPUs (AMD EPYC, Intel Xeon)."]}